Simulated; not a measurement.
{"formula": "Sr6Ag2Al", "space_group": "Fmmm", "property": "plasma frequency and Fermi velocity", "method": {"name": "r²SCAN", "program": "The DFT code and BoltzTraP2 26.3.1", "known_error": "In our tests on 28 metals, its plasma frequencies missed the measured ones by 13% in the median and were mostly too high, most of all in the magnets Fe and FeSn, at 1.7 and 2.6 times the measured."}, "notes": ["BoltzTraP2 interpolated the bands from 790 irreducible k-points. The sums over the Fermi surface are at 300 K, without spin–orbit coupling. The plasma frequency is Drude's, unscreened. All electrons are taken to have one mean free path λ, which isn't calculated. Correlations that make electrons heavier are left out."], "values": {"plasma_frequency_eV": 2.49, "rms_fermi_velocity_1e5_m_per_s": 3.71, "resistivity_times_mean_free_path_1e-16_ohm_m2": 32.7, "lowest_plasma_frequency_eV": 1.9, "highest_plasma_frequency_eV": 3.35, "resistivity_times_mean_free_path_along_best_axis_1e-16_ohm_m2": 20.1, "resistivity_times_mean_free_path_along_worst_axis_1e-16_ohm_m2": 48.3}, "structure": {"cell": {"a": 5.613, "b": 14.534, "c": 16.893}, "sites": [["Sr", "8h", 0, 0.3667, 0], ["Sr", "16m", 0, 0.1298, 0.1681], ["Ag", "8i", 0, 0, 0.3402], ["Al", "4a", 0, 0, 0]], "relaxed_in": "r²SCAN", "starting_structure": "a calculated one from the Alexandria database"}, "ground_state": {"method": "r²SCAN", "program": "dft", "energy_above_hull_meV_per_atom": 40, "magnetic_order": "none"}, "notes_on_the_results": {"notes": ["The plasma frequency is 3.35 eV along b, 1.92 along a and 1.90 along c, with a root mean square of 2.49. On their own k-mesh, these sums have 0.66 states per eV and atom at the Fermi level.", "The resistivity times λ is 20.1 × 10⁻¹⁶ Ω m² along b, 46.9 along a and 48.3 along c, with a harmonic mean of 32.7."]}, "run_times": {"this_property": ["r²SCAN single point with band energies, 7 runs (9 atoms, 160 k-points): from 12 s (bands at 70 k-points) to 23 s (bands at 790 k-points) on 16 vCPUs (AMD EPYC), summing to 2.0 min.", "BoltzTraP2, band interpolation and Boltzmann transport, 4 runs (9 atoms, 7 bands): from 3 s (70 irreducible k-points) to 7 s (790 irreducible k-points) on 4 vCPUs (AMD EPYC), summing to 19 s.", "Together these used 34 vCPU-minutes."]}}